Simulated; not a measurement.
{"formula": "Ba3NpF10", "space_group": "Cmcm", "property": "magnetic ground state among collinear orders", "method": {"name": "r²SCAN+U (U = 1 eV on Np)", "program": "dft", "known_error": "Our tests don't give its error for the magnetic order of a compound of Np or Pu, and it can choose the wrong order, or give one to a crystal that really has none."}, "notes": ["The moments are spins alone, and a site's is that within a sphere whose radius is about 0.4 of its atom's shortest bond.", "The values with spin–orbit coupling rest on a further run, with no atom moved and the spins started along c. All the others leave it out. A small change in an actinide's spin doesn't show that the coupling matters little.", "The moments on neptunium are the spins alone, without the orbital moment, which opposes the spin and is usually as large or larger. The real moments on neptunium, and their order, may be quite different, or they may vanish.", "This is the lowest state found from eight collinear starts."], "caution": "Some of these results are doubtful; see the notes after them.", "values": {"magnetic_order": "ferromagnetic", "kind_of_order_is_decided_in_this_method": false, "net_moment_μB_per_formula_unit": 3.0, "magnetisation_T": 0.15, "site_moments_μB": {"Np": 2.58}, "with_spin_orbit": {"sizes_of_spin_moments_μB": {"Np": 2.46}, "net_spin_moment_μB_per_formula_unit": 2.87}, "without_it_on_the_same_k_points": {"sizes_of_spin_moments_μB": {"Np": 2.58}, "net_spin_moment_μB_per_formula_unit": 3.0}}, "structure": {"cell": {"a": 11.146, "b": 13.416, "c": 6.28}, "sites": [["Ba", "4c", 0, 0.1092, 0.25], ["Ba", "8g", 0.2164, 0.3898, 0.25], ["Np", "4c", 0, 0.6803, 0.25], ["F", "8e", 0.1361, 0, 0], ["F", "8f", 0, 0.4003, 0.0538], ["F", "8g", 0.1704, 0.5893, 0.25], ["F", "16h", 0.1236, 0.227, 0.5286]], "relaxed_in": "r²SCAN+U (U = 1 eV on Np)", "starting_structure": "a guess, made by putting other elements into another crystal's structure, and relaxing or resizing it with learned potentials"}, "ground_state": {"method": "r²SCAN+U", "program": "dft", "energy_above_hull_meV_per_atom": 0}, "notes_on_the_results": {"notes": ["The lowest orders that were compared lie within 1 meV per magnetic atom of each other, so in this method the crystal would order only below about 10 K, if at all, unless other pairs of spins couple more strongly.", "The magnetic order is undecided, since the lowest states are too close to rank with confidence. One of them has opposed spins and no net moment, and the values are for another.", "The electrons with a U may settle in several states, and this is the lowest that a search found in this cell."]}}